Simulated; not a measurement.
{"material": "BiOBr on SnS₂", "family": "stacked monolayers of unlike semiconductors", "design": {"first": "SnS2", "second": "BiOBr"}, "what": "The band offsets of one monolayer on another. The barrier for an electron is the second sheet's conduction edge less the first's, and for a hole the first's valence edge less the second's. Where a sheet's two faces are of different elements, the one named last faces the other sheet. A polar sheet's free structure may be given either way up. No sheet's stability was tested. Structures are Cartesian, in Å.", "method": "Each free sheet is relaxed in r²SCAN+rVV10 within its structure type, after a rough relaxation in PBEsol. Its band edges against the vacuum are HSE06's, with r²SCAN's shift by spin–orbit coupling. A slightly strained common cell, relaxed in r²SCAN+rVV10, adds the dipole that joining makes. It stands for a twisted or incommensurate stack, on which the spacing and binding depend. The sheets' mixing of states and screening of each other are left out, as are excitons, and an alloy is one ordered cell. All is in VASP, without spin polarisation.", "check_against_measurements": {"summary": "No barrier for electrons was scored against a measurement in this family. Five between dichalcogenides of Mo, W or Pt were missed by 0.07 eV on average (Baranowski 2017, Li 2021, Catanzaro 2023, Zhao 2024, Zhang 2025). The one that was found for another sheet, from MoS₂ into BN, is converted from two measurements for holes that disagree (Xing 2020, Huberich 2026), and the calculation is 1.3 eV under their mean. The barrier for holes failed its check, mostly through doubtful measurements that it missed by up to 2.8 eV, as from WSe₂ into SnS₂ (Zribi 2019). It was 0.4 to 0.5 eV too small into BN from three dichalcogenides (Ulstrup 2019, Sushko 2020, Magorrian 2022), and 0.4 too large from MoSe₂ into PbI₂ (Xiao 2020). From WS₂ into GaS it is 0.97 eV, against 0.58 for stoichiometric GaS and 0.92 for a sulphur-poor film (Lu 2021). The least change below is a guess from those misses. No binding energy was checked.", "properties": {"barrier for electrons": {"bar": "unchecked", "least_change_taken_as_resolved": "0.6 eV"}}, "failed": {"barrier for holes": "an error in a change of 1.12 eV, against a bar of 0.35 and 1.07 for predicting no change, mostly through three doubtful measurements among nine"}}, "caution": "Some of these results are doubtful; see the notes after them.", "first": {"name": "SnS2", "formula": "SnS2", "structure_type": "octahedra, like CdI₂", "edges_against_the_facing_vacuum_eV": {"r2SCAN": {"valence": -7.094, "conduction": -5.125}, "HSE06": {"valence": -7.396, "conduction": -4.936}, "HSE06_with_spin_orbit_shift": {"valence": -7.391, "conduction": -4.934}}, "edges_in_this_cell's_zone": ["0.28 Å⁻¹ from Γ", "M"], "gap_eV": 2.457, "least_direct_gap_eV": 2.74, "vacuum_rise_from_far_to_facing_side_eV": 0.0, "before_relaxing": {"symbols": ["S", "Sn", "S"], "cell": [[3.4892, 0.0, 0.0], [-1.7446, 3.021736, 0.0], [0.0, 0.0, 16.753491]], "positions": [[-0.0, 2.014491, 7.0], [0.0, 0.0, 8.376745], [1.7446, 1.007245, 9.753491]]}, "relaxed": {"symbols": ["S", "Sn", "S"], "cell": [[3.656027, 0.0, 0.0], [-1.828014, 3.166213, 0.0], [0.0, 0.0, 16.933342]], "positions": [[-0.0, 2.110808, 7.0], [-0.0, 0.0, 8.466671], [1.828014, 1.055404, 9.933342]]}}, "second": {"name": "BiOBr", "formula": "BiOBr", "structure_type": "square, like PbFCl", "edges_against_the_facing_vacuum_eV": {"r2SCAN": {"valence": -7.564, "conduction": -4.671}, "HSE06": {"valence": -7.965, "conduction": -4.554}, "HSE06_with_spin_orbit_shift": {"valence": -7.905, "conduction": -4.822}}, "edges_in_this_cell's_zone": ["0.43 Å⁻¹ from Γ", "Γ"], "gap_eV": 3.083, "least_direct_gap_eV": 3.576, "vacuum_rise_from_far_to_facing_side_eV": 0.0, "before_relaxing": {"symbols": ["Br", "Bi", "O", "O", "Bi", "Br"], "cell": [[3.876, 0.0, 0.0], [0.0, 3.876, 0.0], [0.0, 0.0, 19.5568]], "positions": [[0.0, 1.938, 7.0], [1.938, 0.0, 8.57], [0.0, 0.0, 9.7784], [1.938, 1.938, 9.7784], [0.0, 1.938, 10.9868], [1.938, 0.0, 12.5568]]}, "relaxed": {"symbols": ["Br", "Bi", "O", "O", "Bi", "Br"], "cell": [[3.898325, 0.0, 0.0], [0.0, 3.898325, 0.0], [0.0, 0.0, 19.696938]], "positions": [[0.0, 1.949162, 7.0], [1.949162, 0.0, 8.593389], [0.0, 0.0, 9.848469], [1.949162, 1.949162, 9.848469], [0.0, 1.949162, 11.103549], [1.949162, 0.0, 12.696938]]}}, "alignment": "type I, with both carriers lowest in SnS₂", "barriers_from_first_into_second_eV": {"electron": 0.058, "hole": 0.569}, "stack": {"principal_strains": [[0.0226, 0.0026], [-0.0026, -0.0212]], "spacing_A": 3.408, "rigid_binding_meV_per_A2": 11.55, "rise_of_second_sheet_by_the_dipole_eV": -0.054, "before_relaxing": {"symbols": ["S", "Sn", "S", "S", "Sn", "S", "S", "Sn", "S", "S", "Sn", "S", "S", "Sn", "S", "S", "Sn", "S", "S", "Sn", "S", "S", "Sn", "S", "S", "Sn", "S", "S", "Sn", "S", "S", "Sn", "S", "S", "Sn", "S", "S", "Sn", "S", "S", "Sn", "S", "S", "Sn", "S", "Br", "Bi", "O", "O", "Bi", "Br", "Br", "Bi", "O", "O", "Bi", "Br", "Br", "Bi", "O", "O", "Bi", "Br", "Br", "Bi", "O", "O", "Bi", "Br", "Br", "Bi", "O", "O", "Bi", "Br", "Br", "Bi", "O", "O", "Bi", "Br", "Br", "Bi", "O", "O", "Bi", "Br", "Br", "Bi", "O", "O", "Bi", "Br", "Br", "Bi", "O", "O", "Bi", "Br", "Br", "Bi", "O", "O", "Bi", "Br", "Br", "Bi", "O", "O", "Bi", "Br", "Br", "Bi", "O", "O", "Bi", "Br"], "cell": [[10.997143, 0.0, 0.0], [-5.498573, 16.189001, 0.0], [0.0, 0.0, 26.00528]], "positions": [[3.665713, 10.792668, 7.0], [3.665713, 12.951201, 8.466671], [1.832856, 11.871934, 9.933342], [5.498571, 7.554868, 7.0], [5.498571, 9.713401, 8.466671], [3.665713, 8.634134, 9.933342], [7.331428, 4.317068, 7.0], [7.331428, 6.4756, 8.466671], [5.49857, 5.396334, 9.933342], [9.164285, 1.079267, 7.0], [9.164285, 3.2378, 8.466671], [7.331428, 2.158534, 9.933342], [-1e-06, 10.792668, 7.0], [-1e-06, 12.951201, 8.466671], [-1.832859, 11.871934, 9.933342], [1.832856, 7.554868, 7.0], [1.832856, 9.713401, 8.466671], [-1e-06, 8.634134, 9.933342], [3.665714, 4.317068, 7.0], [3.665714, 6.4756, 8.466671], [1.832856, 5.396334, 9.933342], [5.498571, 1.079267, 7.0], [5.498571, 3.2378, 8.466671], [3.665713, 2.158534, 9.933342], [1.832856, 14.030468, 7.0], [7.331429, 0.0, 8.466671], [-2e-06, 15.109735, 9.933342], [-3.665715, 10.792668, 7.0], [-3.665715, 12.951201, 8.466671], [5.49857, 11.871934, 9.933342], [-1.832858, 7.554868, 7.0], [-1.832858, 9.713401, 8.466671], [7.331427, 8.634134, 9.933342], [-1e-06, 4.317068, 7.0], [-0.0, 6.4756, 8.466671], [-1.832858, 5.396334, 9.933342], [1.832857, 1.079267, 7.0], [1.832857, 3.2378, 8.466671], [-1e-06, 2.158534, 9.933342], [-1.832859, 14.030468, 7.0], [3.665714, 0.0, 8.466671], [-3.665716, 15.109735, 9.933342], [5.49857, 14.030468, 7.0], [0.0, 0.0, 8.466671], [3.665712, 15.109735, 9.933342], [4.433927, 12.311751, 19.00528], [1.684642, 12.311751, 17.411891], [3.059285, 13.660834, 16.156811], [3.059285, 10.962668, 16.156811], [4.433927, 12.311751, 14.901731], [1.684642, 12.311751, 13.308342], [7.183213, 9.613584, 19.00528], [4.433928, 9.613584, 17.411891], [5.808571, 10.962667, 16.156811], [5.808571, 8.264501, 16.156811], [7.183213, 9.613584, 14.901731], [4.433928, 9.613584, 13.308342], [-1.064644, 12.311751, 19.00528], [-3.813929, 12.311751, 17.411891], [-2.439287, 13.660834, 16.156811], [-2.439287, 10.962668, 16.156811], [-1.064644, 12.311751, 14.901731], [-3.813929, 12.311751, 13.308342], [1.684642, 9.613584, 19.00528], [-1.064643, 9.613584, 17.411891], [0.309999, 10.962667, 16.156811], [0.309999, 8.264501, 16.156811], [1.684642, 9.613584, 14.901731], [-1.064643, 9.613584, 13.308342], [4.433928, 6.915417, 19.00528], [1.684643, 6.915417, 17.411891], [3.059285, 8.2645, 16.156811], [3.059285, 5.566334, 16.156811], [4.433928, 6.915417, 14.901731], [1.684643, 6.915417, 13.308342], [7.183214, 4.217251, 19.00528], [4.433929, 4.217251, 17.411891], [5.808571, 5.566334, 16.156811], [5.808571, 2.868168, 16.156811], [7.183214, 4.217251, 14.901731], [4.433929, 4.217251, 13.308342], [9.9325, 1.519084, 19.00528], [7.183215, 1.519084, 17.411891], [8.557857, 2.868167, 16.156811], [8.557857, 0.170001, 16.156811], [9.9325, 1.519084, 14.901731], [7.183215, 1.519084, 13.308342], [-1.064644, 6.915417, 19.00528], [7.183214, 6.915417, 17.411891], [-2.439286, 8.2645, 16.156811], [8.557857, 5.566334, 16.156811], [-1.064644, 6.915417, 14.901731], [7.183214, 6.915417, 13.308342], [1.684642, 4.217251, 19.00528], [-1.064643, 4.217251, 17.411891], [0.31, 5.566334, 16.156811], [0.31, 2.868168, 16.156811], [1.684642, 4.217251, 14.901731], [-1.064643, 4.217251, 13.308342], [4.433928, 1.519084, 19.00528], [1.684643, 1.519084, 17.411891], [3.059286, 2.868167, 16.156811], [3.059286, 0.170001, 16.156811], [4.433928, 1.519084, 14.901731], [1.684643, 1.519084, 13.308342], [1.684641, 15.009918, 19.00528], [-1.064644, 15.009918, 17.411891], [5.808571, 0.17, 16.156811], [0.309999, 13.660835, 16.156811], [1.684641, 15.009918, 14.901731], [-1.064644, 15.009918, 13.308342], [-3.81393, 15.009918, 19.00528], [4.433928, 15.009918, 17.411891], [0.31, 0.17, 16.156811], [5.80857, 13.660835, 16.156811], [-3.81393, 15.009918, 14.901731], [4.433928, 15.009918, 13.308342]]}, "relaxed": {"symbols": ["S", "Sn", "S", "S", "Sn", "S", "S", "Sn", "S", "S", "Sn", "S", "S", "Sn", "S", "S", "Sn", "S", "S", "Sn", "S", "S", "Sn", "S", "S", "Sn", "S", "S", "Sn", "S", "S", "Sn", "S", "S", "Sn", "S", "S", "Sn", "S", "S", "Sn", "S", "S", "Sn", "S", "Br", "Bi", "O", "O", "Bi", "Br", "Br", "Bi", "O", "O", "Bi", "Br", "Br", "Bi", "O", "O", "Bi", "Br", "Br", "Bi", "O", "O", "Bi", "Br", "Br", "Bi", "O", "O", "Bi", "Br", "Br", "Bi", "O", "O", "Bi", "Br", "Br", "Bi", "O", "O", "Bi", "Br", "Br", "Bi", "O", "O", "Bi", "Br", "Br", "Bi", "O", "O", "Bi", "Br", "Br", "Bi", "O", "O", "Bi", "Br", "Br", "Bi", "O", "O", "Bi", "Br", "Br", "Bi", "O", "O", "Bi", "Br"], "cell": [[10.997143, 0.0, 0.0], [-5.498573, 16.189001, 0.0], [0.0, 0.0, 26.089372]], "positions": [[3.672746, 10.78722, 7.006138], [3.665382, 12.949656, 8.452479], [1.836047, 11.861624, 9.891543], [5.501784, 7.556248, 7.012399], [5.498205, 9.713067, 8.466209], [3.658173, 8.623282, 9.910402], [7.331635, 4.320405, 7.007219], [7.33151, 6.476453, 8.463837], [5.502385, 5.401304, 9.916165], [9.168973, 1.079182, 7.00603], [9.164174, 3.240665, 8.458322], [7.333625, 2.168379, 9.896155], [-0.006573, 10.789867, 7.008713], [0.000609, 12.950414, 8.456656], [-1.82418, 11.875849, 9.924012], [1.832346, 7.548598, 7.007542], [1.832986, 9.709459, 8.45294], [0.008161, 8.628202, 9.914363], [3.666199, 4.315754, 7.012452], [3.66663, 6.474946, 8.4627], [1.833381, 5.383079, 9.916798], [5.494356, 1.079523, 7.008376], [5.499546, 3.240366, 8.460272], [3.673061, 2.154444, 9.923014], [1.831937, 14.024267, 7.0], [7.331502, -0.000153, 8.447763], [0.015676, 15.110341, 9.90676], [-3.664143, 10.797006, 7.017676], [-3.665833, 12.950468, 8.473416], [5.487148, 11.874511, 9.920694], [-1.834603, 7.5579, 7.012842], [-1.832172, 9.71301, 8.468448], [7.330404, 8.645071, 9.92293], [0.00053, 4.316873, 7.012014], [-0.000533, 6.475933, 8.463479], [9.159893, 5.406739, 9.914416], [1.834075, 1.080119, 7.016722], [1.833046, 3.237108, 8.469155], [-0.008816, 2.158087, 9.919952], [-1.837089, 14.032637, 7.016054], [3.667565, 0.000742, 8.469263], [-3.667316, 15.110263, 9.928441], [5.504991, 14.031254, 7.013902], [-0.001458, 0.0013, 8.465557], [3.651852, 15.110765, 9.898469], [4.433867, 12.311424, 19.088973], [1.684327, 12.312304, 17.474721], [3.060098, 13.661037, 16.205662], [3.059857, 10.961693, 16.20363], [4.436401, 12.311588, 14.932633], [1.680832, 12.324188, 13.349825], [7.183324, 9.612735, 19.088512], [4.433965, 9.614923, 17.475246], [5.810018, 10.962328, 16.202379], [5.808403, 8.263486, 16.200643], [7.183444, 9.614828, 14.928583], [4.442553, 9.625132, 13.320829], [-1.064325, 12.311354, 19.089034], [-3.814109, 12.313387, 17.475987], [-2.440207, 13.659758, 16.203849], [-2.44092, 10.962009, 16.20209], [-1.067459, 12.31195, 14.930936], [-3.810667, 12.313476, 13.311348], [1.684816, 9.613181, 19.088274], [-1.06508, 9.615496, 17.475553], [0.308623, 10.961229, 16.203376], [0.309422, 8.264757, 16.200559], [1.684069, 9.612436, 14.933014], [-1.073162, 9.62017, 13.314095], [4.433987, 6.915809, 19.087852], [1.684449, 6.914465, 17.475342], [3.059195, 8.264714, 16.200775], [3.059559, 5.567281, 16.200105], [4.434127, 6.915163, 14.930472], [1.68364, 6.928091, 13.310785], [7.183338, 4.218605, 19.088003], [4.433636, 4.215721, 17.475331], [5.80847, 5.566242, 16.200073], [5.807422, 2.869298, 16.202124], [7.182724, 4.218983, 14.931852], [4.428366, 4.212861, 13.310948], [9.932265, 1.521091, 19.0887], [7.182994, 1.518321, 17.474688], [8.558462, 2.868852, 16.202376], [8.558533, 0.169758, 16.20499], [9.934771, 1.519632, 14.932258], [7.179809, 1.501449, 13.343062], [-1.064494, 6.915686, 19.087841], [7.183013, 6.91727, 17.475412], [-2.439, 8.263387, 16.200493], [8.557349, 5.566146, 16.200172], [-1.065116, 6.915981, 14.929916], [7.183579, 6.906711, 13.307387], [1.684605, 4.2192, 19.088137], [-1.064689, 4.216362, 17.4753], [0.309787, 5.567058, 16.200214], [0.311218, 2.868743, 16.201449], [1.68475, 4.21615, 14.929207], [-1.058946, 4.207133, 13.314956], [4.434074, 1.521156, 19.088798], [1.684607, 1.516647, 17.475927], [3.057879, 2.868992, 16.201281], [3.05851, 0.171062, 16.203462], [4.431267, 1.519038, 14.930857], [1.68726, 1.516757, 13.309384], [1.684808, 15.010805, 19.089033], [-1.065113, 15.009446, 17.475722], [5.806546, 0.169578, 16.204703], [0.307752, 13.661512, 16.205359], [1.683688, 15.010241, 14.935458], [-1.080287, 15.007783, 13.328944], [-3.81388, 15.010861, 19.089372], [4.434002, 15.009505, 17.475277], [0.311076, 0.17152, 16.203619], [5.809828, 13.659602, 16.204263], [-3.813377, 15.009898, 14.928416], [4.448997, 15.007435, 13.339741]]}}, "notes_on_the_results": {"warnings": ["One barrier is too near zero for this method to settle the type of alignment."]}, "run_times": ["r²SCAN+rVV10 relaxation of a free sheet in VASP, on 9×9 k-points (3 atoms): 256 s on 16 vCPUs (AMD EPYC).", "r²SCAN and HSE06 bands of a free sheet in VASP, on 18×18 k-points (3 atoms): 174 s on 16 vCPUs (Intel Xeon).", "r²SCAN bands of a free sheet with spin–orbit coupling in VASP, on 36×36 k-points (3 atoms): 240 s on 16 vCPUs (Intel Xeon).", "r²SCAN+rVV10 relaxation of a free sheet in VASP, on 8×8 k-points (6 atoms): 520 s on 16 vCPUs (AMD EPYC).", "r²SCAN and HSE06 bands of a free sheet in VASP, on 12×12 k-points (6 atoms): 623 s on 16 vCPUs (Intel Xeon).", "r²SCAN bands of a free sheet with spin–orbit coupling in VASP, on 24×24 k-points (6 atoms): 733 s on 16 vCPUs (AMD EPYC).", "r²SCAN+rVV10 search for the stack's spacing in VASP, on 2×2 k-points (117 atoms): 5,281 s on 60 vCPUs (Intel Xeon).", "r²SCAN+rVV10 relaxation of the stack in VASP, on 2×2 k-points (117 atoms): 10,028 s on 60 vCPUs (Intel Xeon).", "r²SCAN+rVV10 energy and dipole of the stack in VASP, on 2×2 k-points (117 atoms): 2,216 s on 60 vCPUs (AMD EPYC).", "r²SCAN+rVV10 energy and dipole of the stack's lower sheet in VASP, on 2×2 k-points (45 atoms): 244 s on 60 vCPUs (AMD EPYC).", "r²SCAN+rVV10 energy and dipole of the stack's upper sheet in VASP, on 2×2 k-points (72 atoms): 1,959 s on 60 vCPUs (Intel Xeon)."]}